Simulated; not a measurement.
{"material": "amorphous La₂O₃", "defect": "interstitial Mg", "method": "These results are calculated by density functional theory, in the hybrid HSE06 unless a key names another functional. The film is modelled by 6 periodic cells, with no surface, which were chosen from 9 for a low energy and a wide gap. First the learned potential PET-MAD-S 1.6 quenched them from the melt at about 400 K/ps, with springs to keep hot anions from pairing. r²SCAN then aged each by keeping whichever of over 100 local disturbances lowered it, and r²SCAN+rVV10 relaxed it to zero stress. Plain r²SCAN then relaxed its atoms once more. Each site is a random hollow of a cell. The film only relaxes about the defect, and isn't melted or annealed with it, so an impurity that was there during growth may be bonded otherwise. The search can move the defect by a bond or more, and to another place at each charge. Our plane-wave PAW DFT code relaxed each charge at fixed volume and spin, first in r²SCAN (500 eV) from distorted starts and from the neighbouring charges' structures, and then in HSE06 (450 eV) from the best of those, at Γ. Spin–orbit coupling and zero-point motion are left out. Charged cells have Kumagai and Oba's correction, and vertical levels that of Gake et al., both in our own code, with the film's dielectric constants from perturbation theory in r²SCAN, at Γ in one to three of its cells. A carrier that is trapped away from the defect gets a point charge of its own, even in a neutral cell. Where such a neutral has one pair and no spin, the defect's point charge is shifted by the dipole of the ions' moves. With a distant carrier the correction is rough, and can be off by more than the error stated below.", "known_error": "In our tests, mostly on vacancies, H and main-group guests in oxides and nitrides, a site's thermodynamic level in HSE06 moved by 0.05 eV in VASP at the same structures (root mean square), by 0.2 in a cell four times as large, and by 0.2 with 60% more starts, which moved a mean of six sites by 0.1. Most hardly moved, and a few by 1 eV or more. Those starts moved HSE06's vertical levels by 0.4 eV, and formation energies in both HSE06 and r²SCAN by 0.2, apart from two sites in Si₃N₄. Where we compared them, HSE06's gaps of such cells lay from about 1.5 eV under measured ones (SiO₂ and AlN) to about 1 over (Nb₂O₅), so whether a level near an edge is in a real film's gap isn't settled.", "check_against_measurements": "In HSE06, eleven vertical levels in amorphous oxides were 0.9 eV from measured absorption, photoemission and detrapping energies (root mean square), which misses our bar of 0.6, though an absorption also has the attraction that these leave out. The error in a change was 1.2 eV, against 2.1 for predicting none. HSE06's thermodynamic levels in two silicate glasses failed against redox potentials in melts: under 80% of pairs were in order, and changes were worse than predicting none. A melt compensates each charge and these cells don't, and the errors follow the defect's charge, by about 1 eV for each unit.", "definitions": "A level is the Fermi level at which two relaxed charges are equal in energy, whatever barrier lies between them. A vertical level keeps the atoms of its first charge, and has no attraction between electron and hole. Each method's edges are its own highest filled and lowest empty levels of the same cell with nothing added. They can be tail states, and they and the film's own traps can lie on the miscoordinated atoms that a fast quench leaves. U is the level at which a charge gains an electron less that at which it loses one. It is given only at sites where every carrier is on or beside the defect, and the spin on the Mg changes in both steps with no bond between anions made or broken, so its mean needn't be the difference of the mean levels. A carrier counts as spread if under about half of it lies in a sphere of 15 atoms' volume. So small a cell can't hold a shallow, hydrogen-like state. A state with no unpaired electron is spin-restricted. Each method has its own state of each charge, which is the lowest that it found before any correction, except that one with a spread carrier has to be 0.7 eV lower to count, and one with a carrier trapped elsewhere 0.5 eV. Charges that weren't tried can be lower, as the film itself can trap further carriers. A bond is any contact within 0.45 Å of the covalent radii's sum that no third atom bridges at over 80°. But two cations, or two anions, that have two N or O neighbours in common count as bonded only if they share a filled orbital near the gap. Formation energies have the Fermi level at the method's own valence edge, and exchange atoms with hcp Mg. They leave out what the glass itself gained, where undoing the defect shows a gain. If the Mg held all the change, its formal valence would be the charge.", "charges_tried": ["+2", "+1", "0"], "sites": 5, "further_sites_left_out_as_their_cells_began_to_crystallise_in_the_search": ["site 2 of 6"], "levels": [{"charges": "+2/+1", "above_valence_edge_in_hse06_ev": {"mean": 4.0, "standard_deviation": 0.18, "sites": 5}, "below_conduction_edge_in_hse06_ev": {"mean": 0.75, "standard_deviation": 0.13, "sites": 5}, "above_valence_edge_by_site_in_hse06_ev": [4.28, 3.99, 3.85, 4.02, 3.85], "above_valence_edge_where_all_carriers_are_on_or_beside_the_defect_in_hse06_ev": {"mean": 4.1, "standard_deviation": 0.16, "sites": 3}, "above_valence_edge_in_r2scan_ev": {"mean": 3.25, "standard_deviation": 0.23, "sites": 5}, "notes_on_hse06": ["At 2 of the 5 sites a carrier lies mainly on the film's atoms beyond the defect's first neighbours at charge +1, in a trap that the film has anyway or that the defect made."]}, {"charges": "+1/0", "above_valence_edge_in_hse06_ev": {"mean": 4.25, "standard_deviation": 0.31, "sites": 5}, "below_conduction_edge_in_hse06_ev": {"mean": 0.49, "standard_deviation": 0.4, "sites": 5}, "above_valence_edge_by_site_in_hse06_ev": [4.05, 4.29, 4.1, 4.04, 4.77], "above_valence_edge_where_all_carriers_are_on_or_beside_the_defect_in_hse06_ev": {"mean": 4.13, "standard_deviation": 0.14, "sites": 3}, "above_valence_edge_in_r2scan_ev": {"mean": 3.53, "standard_deviation": 0.27, "sites": 5}, "notes_on_hse06": ["At 1 of the 5 sites a carrier lies mainly on the film's atoms beyond the defect's first neighbours at charge +1 and 0, in a trap that the film has anyway or that the defect made.", "At 1 of the 5 sites it lies above the conduction edge, so charge 0 is at best metastable.", "At 1 of the 5 sites a carrier lies mainly on the film's atoms beyond the defect's first neighbours at charge +1, in a trap that the film has anyway or that the defect made."]}, {"charges": "+2/0", "above_valence_edge_in_hse06_ev": {"mean": 4.12, "standard_deviation": 0.13, "sites": 5}, "below_conduction_edge_in_hse06_ev": {"mean": 0.62, "standard_deviation": 0.21, "sites": 5}, "above_valence_edge_by_site_in_hse06_ev": [4.17, 4.14, 3.97, 4.03, 4.31], "above_valence_edge_where_all_carriers_are_on_or_beside_the_defect_in_hse06_ev": {"mean": 4.16, "standard_deviation": 0.12, "sites": 4}, "above_valence_edge_in_r2scan_ev": {"mean": 3.39, "standard_deviation": 0.11, "sites": 5}, "notes_on_hse06": ["At 1 of the 5 sites a carrier lies mainly on the film's atoms beyond the defect's first neighbours at charge 0, in a trap that the film has anyway or that the defect made."]}], "vertical_levels": [{"from_charge": "+1", "to_charge": "+2", "above_valence_edge_in_hse06_ev": {"mean": 2.64, "standard_deviation": 0.26, "sites": 3}, "below_conduction_edge_in_hse06_ev": {"mean": 2.12, "standard_deviation": 0.4, "sites": 3}, "above_valence_edge_by_site_in_hse06_ev": [2.34, 2.81, null, 2.77, null], "notes_on_hse06": ["At 2 of the 5 sites there is no value, as a carrier lay away from the defect, the orbital nearest the gap wasn't the defect's, the changed state wasn't found on it, or a calculation failed. Any mean leaves such sites out."]}, {"from_charge": "0", "to_charge": "+1", "above_valence_edge_in_hse06_ev": {"mean": 2.95, "standard_deviation": 0.21, "sites": 4}, "below_conduction_edge_in_hse06_ev": {"mean": 1.77, "standard_deviation": 0.13, "sites": 4}, "above_valence_edge_by_site_in_hse06_ev": [3.18, 2.85, null, 3.08, 2.71], "notes_on_hse06": ["At 1 of the 5 sites there is no value, as a carrier lay away from the defect, the orbital nearest the gap wasn't the defect's, the changed state wasn't found on it, or a calculation failed. Any mean leaves such sites out."]}], "u_by_charge_in_hse06_ev": {"+1": {"mean": 0.03, "standard_deviation": 0.27, "sites": 3}}, "states_in_hse06": [{"charge": "+2", "sites_where_it_is_the_lowest_of_the_charges_tried_somewhere_in_the_gap": 5, "sites_by_unpaired_electrons": {"0": 5}, "bonds_of_the_added_Mg": {"O": {"mean_number": 4.0, "mean_length_angstrom": 1.98}}, "formation_energy_in_r2scan_ev": {"mean": -5.44, "standard_deviation": 0.71, "sites": 5}}, {"charge": "+1", "sites_by_where_its_carriers_lie": {"on or beside the defect": 3, "some trapped elsewhere in the film": 2}, "sites_where_it_is_the_lowest_of_the_charges_tried_somewhere_in_the_gap": 4, "sites_by_unpaired_electrons": {"1": 5}, "sites_by_element_with_most_spin": {"Mg": 3, "La": 2}, "the_guests_spin_and_bonds_are_of": "the 3 of these sites with no carrier elsewhere", "spin_on_the_added_Mg_where_the_state_has_unpaired_electrons": {"mean": 0.34, "standard_deviation": 0.04, "sites": 3}, "bonds_of_the_added_Mg": {"O": {"mean_number": 3.3, "mean_length_angstrom": 2.0}, "La": {"mean_number": 0.3, "mean_length_angstrom": 3.03}}, "formation_energy_in_r2scan_ev": {"mean": -2.19, "standard_deviation": 0.79, "sites": 5}}, {"charge": "0", "sites_by_where_its_carriers_lie": {"on or beside the defect": 4, "some trapped elsewhere in the film": 1}, "sites_where_it_is_the_lowest_of_the_charges_tried_somewhere_in_the_gap": 4, "sites_by_unpaired_electrons": {"0": 5}, "the_guests_spin_and_bonds_are_of": "the 4 of these sites with no carrier elsewhere", "bonds_of_the_added_Mg": {"O": {"mean_number": 2.8, "mean_length_angstrom": 2.03}, "La": {"mean_number": 1.2, "mean_length_angstrom": 3.41}}, "formation_energy_in_r2scan_ev": {"mean": 1.34, "standard_deviation": 0.65, "sites": 5}}], "film": {"cells": 6, "atoms_in_a_cell": {"La": 42, "O": 63}, "atoms_of_all_its_cells_by_number_of_bonds_in_r2scan": {"La": {"5": 21, "6": 139, "7": 86, "8": 6}, "O": {"3": 15, "4": 277, "5": 82, "6": 4}}, "density_in_r2scan_rvv10_g_per_cm3": 6.2, "static_dielectric_constant_in_r2scan": 27.33, "electronic_dielectric_constant_in_r2scan": 4.31, "gap_in_hse06_ev": 4.76, "gap_in_r2scan_ev": 3.74, "cells_found_to_trap_one_hole_stably_with_nothing_added_in_hse06": "6 of 6", "level_of_that_hole_above_valence_edge_in_hse06_ev": {"mean": 0.87, "standard_deviation": 0.08, "sites": 6}, "cells_found_to_trap_one_electron_stably_with_nothing_added_in_hse06": "6 of 6", "level_of_that_electron_above_valence_edge_in_hse06_ev": {"mean": 4.09, "standard_deviation": 0.18, "sites": 6}}, "run_times": ["a batch of r²SCAN relaxations in our DFT code, 113 runs (105 to 106 atoms): 15 to 914 s each on 16 vCPUs (AMD EPYC).", "a batch of HSE06 relaxations in our DFT code, 36 runs (105 to 106 atoms): 54 to 703 s each on 16 vCPUs (AMD EPYC, Intel Xeon).", "a batch of HSE06 single points in our DFT code, 5 runs (106 atoms): 92 to 172 s each on 16 vCPUs (AMD EPYC)."]}